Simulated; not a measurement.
{"formula": "Eu3Sb5O12", "space_group": "I-43m", "property": "band gap", "method": {"name": "HSE06, without phonons or spin–orbit coupling", "program": "dft", "known_error": "We have no test on trivalent europium, whose empty 4f level may set the gap, and in our tests on three chalcogenides of divalent europium, whose gaps start from 4f levels, HSE06 was 1 to 1.5 eV narrower than the measured gap."}, "notes": ["The least direct gap is taken within one spin.", "HSE06's band edges were sought on its k-mesh, at points where the ground state's bands lie at or near their edges, and where its own levels pointed to a narrower gap. So a place that symmetry doesn't fix is usually taken from those bands, and is only rough.", "Spin–orbit coupling, which is left out, splits a partly filled f shell, and may change this gap markedly.", "Coordinates of k are in the reciprocal axes of the conventional cell.", "The remaining notes are on the crystal's structure and ground state.", "r²SCAN puts Eu's filled 4f levels too high, which narrows the gap of a compound of divalent Eu or closes it, and its volume can be 5% too small. It also binds trivalent Eu too weakly, by about 0.6 eV for each Eu atom beyond its usual error, in our test against measurement.", "r²SCAN can choose the wrong magnetic order, or give one to a crystal that really has none."], "caution": "The crystal's structure or ground state is in some doubt; see the notes after the results.", "structure": {"cell": {"a": 10.908}, "sites": [["Eu", "12d", 0.25, 0.5, 0], ["Sb", "8c", 0.245, 0.245, 0.245], ["Sb", "12e", 0.2801, 0, 0], ["O", "24g", 0.0995, 0.0995, 0.392], ["O", "24g", 0.1381, 0.1381, 0.664]], "relaxed_in": "r²SCAN", "starting_structure": "a calculated one from the Materials Project"}, "values": {"band_gap_eV": 2.28, "gap_type": "indirect, but nearly direct", "valence_top_at": "near k = (0.29, 0.29, 0.29)", "conduction_bottom_at": "H", "least_direct_gap_eV": 2.3, "least_direct_gap_at": "near k = (0.29, 0.29, 0.29)", "band_gap_with_spin_orbit_eV": null}, "ground_state": {"method": "r²SCAN", "program": "dft", "energy_above_hull_meV_per_atom": 14, "band_gap_eV": 0.17, "band_gap_with_spin_orbit_eV": 0.2, "magnetic_order": "ferromagnetic", "kind_of_order_is_decided_in_this_method": false}, "notes_on_the_results": {"notes": ["Both edges belong to the majority spin.", "HSE06 with spin–orbit coupling isn't set up here for magnets. The change that the coupling makes in r²SCAN would leave a gap of 2.31 eV, but what it does to this partly filled shell there needn't hold in HSE06.", "The remaining notes are on the crystal's structure and ground state.", "Its Eu has a moment of about 6 μB, which marks it as trivalent, or nearly so. The real trivalent ion has no moment in its ground state, since its orbital moment, which is left out here, cancels its spin. r²SCAN also puts its one empty majority-spin 4f level at or just above the Fermi level, which closes any real gap or makes it far too narrow.", "The magnetic order is undecided, since the lowest states are too close to rank with confidence.", "The ground state's band edges weren't searched for again with spin–orbit coupling, so its gap with that may be too wide."]}, "run_times": {"this_property": ["HSE06 single point with band energies (40 atoms, 2×2×2 k-mesh, bands at 3 k-points, spin-polarised): 86 s on 32 vCPUs (AMD EPYC)."]}}